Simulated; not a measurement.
{"formula": "Ir(SO4)2", "space_group": "C2/m", "property": "electric field gradients and quadrupole couplings", "method": {"name": "r²SCAN+rVV10", "program": "dft", "known_error": "These runs use the DFT code's usual PAW data, as the ground state did."}, "notes": ["The gradients are for atoms at rest. Vzz is the tensor's principal value of largest size. A coupling is the size of eQVzz/h, for the isotope's tabulated quadrupole moment Q (Stone, IAEA, INDC(NDS)-0833, 2021). A site's number counts its element's sites in the structure's order.", "Spin–orbit coupling is left out, which can move the gradients at and beside Ir. In our tests it moved some heavy elements' by next to nothing, and Bi's in Bi₂Se₃ by over half.", "The gradients are those of the magnetic state, whose order, uneven filling of the orbitals or slight distortion can give a site a gradient or an asymmetry that the structure's symmetry forbids. Where it makes a site's atoms differ, the largest is given. An NQR line leaves out the hyperfine field of that order, which would split it.", "The gradient at Ir depends on how its open d shell is filled, which spin–orbit coupling, left out here, can change. In our tests on four salts of Fe with nearly degenerate d orbitals, the splittings were mostly 1.6 to 3 times too large.", "The remaining notes are on the crystal's structure and ground state.", "Without a U, the gap in r²SCAN+rVV10 of a compound with moments on an open d shell can be several times too narrow.", "The magnetic orders were compared without spin–orbit coupling, which is strong on Ir, and can change which is lowest.", "r²SCAN+rVV10 can choose the wrong magnetic order, or give one to a crystal that really has none."], "caution": "Some of these results are doubtful; see the notes after them.", "structure": {"cell": {"a": 9.508, "b": 6.606, "c": 4.564, "beta": 100.96}, "sites": [["Ir", "2a", 0, 0, 0], ["S", "4i", 0.1981, 0, 0.6572], ["O", "4i", 0.1717, 0, 0.3186], ["O", "4i", 0.3482, 0, 0.76], ["O", "8j", 0.1161, 0.175, 0.7658]], "relaxed_in": "r²SCAN+rVV10", "starting_structure": "a calculated one from the Alexandria database"}, "values": {"sites": {"Ir": {"Vzz_1e21_V_per_m2": -29.4, "asymmetry": 0.73, "Vzz_axis": "at 83° to its shortest bond (to O)", "isotope": "191Ir", "quadrupole_coupling_size_MHz": 580, "highest_NQR_line_MHz": 315}, "S": {"Vzz_1e21_V_per_m2": -6.34, "asymmetry": 0.01, "isotope": "33S", "quadrupole_coupling_size_MHz": 10.6, "highest_NQR_line_MHz": 5.32}, "O1": {"Vzz_1e21_V_per_m2": 14.4, "asymmetry": 0.01, "isotope": "17O", "quadrupole_coupling_size_MHz": 8.92, "highest_NQR_line_MHz": 2.68}, "O2": {"Vzz_1e21_V_per_m2": 10.6, "asymmetry": 0.39, "isotope": "17O", "quadrupole_coupling_size_MHz": 6.54, "highest_NQR_line_MHz": 1.91}, "O3": {"Vzz_1e21_V_per_m2": 12.3, "asymmetry": 0.93, "isotope": "17O", "quadrupole_coupling_size_MHz": 7.64, "highest_NQR_line_MHz": 2.05}}}, "ground_state": {"method": "r²SCAN+rVV10", "program": "dft", "energy_above_hull_meV_per_atom": 20, "magnetic_order": "antiferromagnetic"}, "notes_on_the_results": {"notes": ["By Löwdin's projections in the DFT code, Ir's d orbitals hold 6.97 electrons, and dxy + dx²−y² − (dxz + dyz)/2 − dz² is −0.22, with z along the axis of Vzz. These counts move charge from anions to cations, so they compare only between sites with like neighbours, and to about 0.03 electron. A positive imbalance makes Vzz more positive, but uneven p orbitals, which aren't counted, often outweigh it.", "The gradient at Ir is less sure than the known error says.", "Where the asymmetry is near 1, Vzz's sign and axis say little.", "The remaining notes are on the crystal's structure and ground state.", "We don't give the band gap with spin–orbit coupling, which is in doubt."]}, "run_times": {"this_property": ["r²SCAN+rVV10 single point with electric field gradients (22 atoms, 144 k-points, spin-polarised): 2.4 min on 4 vCPUs (Intel Xeon).", "r²SCAN+rVV10 single point (22 atoms, 144 k-points, spin-polarised): 39 s on 16 vCPUs (AMD EPYC).", "Together these used 20 vCPU-minutes."]}}